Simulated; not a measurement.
{"formula": "FeNbO4", "space_group": "P2/c", "property": "infrared spectrum", "method": {"name": "r²SCAN+U (U = 2.5 eV on Fe), from the harmonic vibrations at Γ and the Born charges, with those charges from Berry phases, and with the electronic permittivity in HSE06", "program": "dft", "known_error": "In our tests of r²SCAN on 200 measured infrared and Raman lines of 41 crystals, half of the frequencies were within 1.6% and nine in ten within 7%, soft ones worst, but no intensity was compared with a measurement; none of those tests was on a magnet."}, "notes": ["In our tests HSE06's electronic permittivity was 5% below the measured one in MnO, and 7 to 25% below PBEsol+U's in four oxides.", "By symmetry, the optical modes are 8Ag + 10Bg, seen in Raman spectra alone; and 7Au + 8Bu, seen in infrared spectra alone.", "Only a few kinds of bond are examined in naming a mode's motion, so it may also stretch others.", "The lines are at their harmonic, transverse frequencies. Stability away from Γ wasn't calculated. Intensities are areas, averaged over directions and for a mole of the formula as it's written. A relative one has the largest as 100, and is null where symmetry forbids the line. Brackets give the direction of the field that is absorbed. Only the main shares of the kinetic energy are given.", "The remaining notes are on the crystal's structure and ground state.", "In our tests on oxides, the gap in r²SCAN with a U missed measured ones by 0.5 eV on average, and was about as often too wide as too narrow.", "r²SCAN+U can choose the wrong magnetic order, or give one to a crystal that really has none."], "caution": "Some of these results are doubtful; see the notes after them.", "structure": {"cell": {"a": 4.667, "b": 5.631, "c": 4.994, "beta": 90.55}, "sites": [["Fe", "2e", 0, 0.1695, 0.25], ["Nb", "2f", 0.5, 0.684, 0.25], ["O", "4g", 0.2315, 0.1153, 0.917], ["O", "4g", 0.275, 0.3873, 0.4237]], "relaxed_in": "r²SCAN+U (U = 2.5 eV on Fe)", "starting_structure": "a measured one from the Crystallography Open Database"}, "values": {"infrared_active_lines": 15, "strongest_line_cm-1": 570, "its_intensity_km_per_mol": 1827, "total_intensity_km_per_mol": 9605, "highest_polar_longitudinal_frequency_cm-1": 847, "lines": [{"frequency_cm-1": 136, "symmetry": "Bg", "relative_intensity": null, "raman_active": true, "kinetic_energy": "Nb 70%, Fe 24%"}, {"frequency_cm-1": 150, "symmetry": "Ag", "relative_intensity": null, "raman_active": true, "kinetic_energy": "Nb 48%, Fe 42%"}, {"frequency_cm-1": 176, "symmetry": "Bg", "relative_intensity": null, "raman_active": true, "kinetic_energy": "Fe 54%, Nb 39%"}, {"frequency_cm-1": 209, "symmetry": "Bu (⊥ b)", "relative_intensity": 42, "raman_active": false, "kinetic_energy": "O 78%"}, {"frequency_cm-1": 213, "symmetry": "Bg", "relative_intensity": null, "raman_active": true, "kinetic_energy": "O 86%"}, {"frequency_cm-1": 220, "symmetry": "Bu (⊥ b)", "relative_intensity": 40, "raman_active": false, "kinetic_energy": "O 81%"}, {"frequency_cm-1": 224, "symmetry": "Bu (⊥ b)", "relative_intensity": 7, "raman_active": false, "kinetic_energy": "Nb 37%, Fe 34%, O 30%"}, {"frequency_cm-1": 232, "symmetry": "Bg", "relative_intensity": null, "raman_active": true, "kinetic_energy": "Fe 63%, Nb 29%"}, {"frequency_cm-1": 248, "symmetry": "Au (∥ b)", "relative_intensity": 6, "raman_active": false, "kinetic_energy": "Fe 65%, Nb 26%"}, {"frequency_cm-1": 254, "symmetry": "Bu (⊥ b)", "relative_intensity": 51, "raman_active": false, "kinetic_energy": "Fe 48%, O 44%", "motion": "stretches Fe–O"}, {"frequency_cm-1": 276, "symmetry": "Ag", "relative_intensity": null, "raman_active": true, "kinetic_energy": "Fe 50%, O 27%, Nb 22%"}, {"frequency_cm-1": 283, "symmetry": "Au (∥ b)", "relative_intensity": 66, "raman_active": false, "kinetic_energy": "O 77%, Nb 16%"}, {"frequency_cm-1": 305, "symmetry": "Ag", "relative_intensity": null, "raman_active": true, "kinetic_energy": "O 80%, Nb 18%"}, {"frequency_cm-1": 320, "symmetry": "Bg", "relative_intensity": null, "raman_active": true, "kinetic_energy": "O 99%"}, {"frequency_cm-1": 343, "symmetry": "Au (∥ b)", "relative_intensity": 4, "raman_active": false, "kinetic_energy": "O 94%"}, {"frequency_cm-1": 347, "symmetry": "Bu (⊥ b)", "relative_intensity": 36, "raman_active": false, "kinetic_energy": "O 52%, Fe 38%", "motion": "stretches Fe–O"}, {"frequency_cm-1": 366, "symmetry": "Bg", "relative_intensity": null, "raman_active": true, "kinetic_energy": "Nb 39%, Fe 36%, O 25%"}, {"frequency_cm-1": 366, "symmetry": "Ag", "relative_intensity": null, "raman_active": true, "kinetic_energy": "O 100%", "motion": "stretches Fe–O"}, {"frequency_cm-1": 390, "symmetry": "Bg", "relative_intensity": null, "raman_active": true, "kinetic_energy": "O 92%", "motion": "stretches Fe–O"}, {"frequency_cm-1": 415, "symmetry": "Ag", "relative_intensity": null, "raman_active": true, "kinetic_energy": "O 95%"}, {"frequency_cm-1": 429, "symmetry": "Au (∥ b)", "relative_intensity": 32, "raman_active": false, "kinetic_energy": "O 97%"}, {"frequency_cm-1": 452, "symmetry": "Bu (⊥ b)", "relative_intensity": 85, "raman_active": false, "kinetic_energy": "O 87%", "motion": "stretches Nb–O and Fe–O"}, {"frequency_cm-1": 465, "symmetry": "Bg", "relative_intensity": null, "raman_active": true, "kinetic_energy": "O 91%", "motion": "stretches Nb–O"}, {"frequency_cm-1": 476, "symmetry": "Bu (⊥ b)", "relative_intensity": 21, "raman_active": false, "kinetic_energy": "O 88%", "motion": "stretches Nb–O"}, {"frequency_cm-1": 495, "symmetry": "Ag", "relative_intensity": null, "raman_active": true, "kinetic_energy": "O 97%", "motion": "stretches Nb–O"}, {"frequency_cm-1": 523, "symmetry": "Au (∥ b)", "relative_intensity": 23, "raman_active": false, "kinetic_energy": "O 93%", "motion": "stretches Nb–O and Fe–O"}, {"frequency_cm-1": 570, "symmetry": "Bu (⊥ b)", "relative_intensity": 100, "raman_active": false, "kinetic_energy": "O 79%, Nb 18%", "motion": "stretches Nb–O"}, {"frequency_cm-1": 589, "symmetry": "Bg", "relative_intensity": null, "raman_active": true, "kinetic_energy": "O 98%", "motion": "stretches Fe–O and Nb–O"}, {"frequency_cm-1": 591, "symmetry": "Au (∥ b)", "relative_intensity": 5, "raman_active": false, "kinetic_energy": "O 99%", "motion": "stretches Fe–O and Nb–O"}, {"frequency_cm-1": 610, "symmetry": "Ag", "relative_intensity": null, "raman_active": true, "kinetic_energy": "O 93%", "motion": "stretches Nb–O"}, {"frequency_cm-1": 658, "symmetry": "Bg", "relative_intensity": null, "raman_active": true, "kinetic_energy": "O 88%", "motion": "stretches Nb–O"}, {"frequency_cm-1": 751, "symmetry": "Au (∥ b)", "relative_intensity": 7, "raman_active": false, "kinetic_energy": "O 100%", "motion": "stretches Nb–O"}, {"frequency_cm-1": 807, "symmetry": "Ag", "relative_intensity": null, "raman_active": true, "kinetic_energy": "O 97%", "motion": "stretches Nb–O and Fe–O"}]}, "measured": ["The measured highest Raman-active phonon that isn't an LO mode is 818 cm⁻¹, by Raman scattering, on a polycrystal (Evaristo et al., Materials, 2022).", "A measured frequency includes anharmonicity, which a harmonic one leaves out, and a mode that the measurement doesn't see can lie higher."], "ground_state": {"method": "r²SCAN+U", "program": "dft", "energy_above_hull_meV_per_atom": 0, "magnetic_order": "antiferromagnetic"}, "notes_on_the_results": {"notes": ["The second strongest line, at 452 cm⁻¹, is 85% as strong as the strongest, so a small error could make them change places.", "The Born charges, as means over directions and each element's atoms, are 4.39 for Fe, 6.78 for Nb and −2.79 for O. A line's dipole needn't follow from the mean Born charges, since their principal values run from −4.88 to −1.19 for O."]}, "run_times": {"this_property": ["r²SCAN+U finite-difference Γ-point phonons with their ground state (24 atoms, 75 k-points, spin-polarised): 18 min on 16 vCPUs (AMD EPYC).", "r²SCAN+U single point with Berry-phase polarisation, 19 runs (24 atoms, 90 k-points, spin-polarised): 66 s to 3.5 min each on 16 vCPUs (AMD EPYC), summing to 48 min.", "HSE06 single point (24 atoms, 18 k-points, spin-polarised): 38 s on 16 vCPUs (AMD EPYC).", "HSE06 DFPT permittivity and Born charges with their ground state (24 atoms, 18 k-points, spin-polarised): 12 min on 32 vCPUs (AMD EPYC).", "Together these used 24 vCPU-hours."]}}